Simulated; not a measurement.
{"formula": "Sc3Zr3MnBi2", "space_group": "P-62m", "property": "altermagnetism and spin splitting", "method": {"name": "r²SCAN", "program": "dft", "known_error": "Its classing of a given order agreed with a second analysis for all 137 antiferromagnets in our tests, so it is as sure as the calculated order and structure."}, "notes": ["These values belong to the calculated collinear order, which may well not be the real one, and another order would have others.", "The values leave out spin–orbit coupling.", "The remaining notes are on the crystal's structure and ground state.", "r²SCAN can give a metal moments that are too large, or that the real one lacks, and can choose the wrong order."], "caution": "The crystal's structure or ground state is in some doubt; see the notes after the results.", "values": {"is_altermagnet": false, "largest_spin_moment_within_a_sphere_μB": 2.99}, "structure": {"cell": {"a": 7.793, "c": 4.013}, "sites": [["Sc", "3f", 0.3913, 0, 0], ["Zr", "3g", 0.77, 0, 0.5], ["Mn", "1a", 0, 0, 0], ["Bi", "2d", "1/3", "2/3", 0.5]], "relaxed_in": "r²SCAN", "starting_structure": "a calculated one from the Open Quantum Materials Database"}, "ground_state": {"method": "r²SCAN", "program": "dft", "energy_above_hull_meV_per_atom": 43, "magnetic_order": "antiferromagnetic", "kind_of_order_is_decided_in_this_method": false}, "notes_on_the_results": {"notes": ["In the calculated order, spins are parallel out to 4.01 Å, and opposed in 2/3 of the Mn–Mn pairs at 7.79 Å and in none at 8.03 Å. The real crystal's pattern can be another.", "It isn't an altermagnet, since a translation takes one spin's atoms to the other's, which makes the two spins' bands the same at every k-point. None of the orders that were searched is one.", "The remaining notes are on the crystal's structure and ground state.", "The magnetic order is undecided, since the lowest states are too close to rank with confidence.", "In its magnetic order, a distortion strains the crystal by up to 0.3% and shifts atoms by up to 0.02 Å, which is averaged out in the structure that is given."]}}